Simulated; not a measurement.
{"series": "Core levels after adsorption of compounds of Hf on bare monoclinic HfO₂(-111)", "what_changes": "the ligands", "about": "These values are gathered from the members' own records, and the series may have further members that aren't given here. A pair of members is compared in the methods that have both. The methods disagree on it if two put it in opposite orders, each by more than any stated margin, and it's otherwise too close to tell if one is within that margin. Signs are counted likewise. A percentage is null where the mean size is within the margin. Agreement between methods doesn't show that they're right.", "quantities": [{"quantity": "Hf 4f7/2 binding energy from the clean face's vacuum level, in eV", "methods_and_checks": ["Plane-wave PAW DFT in VASP 6.6.1, as the difference of total energies with and without a core hole, corrected on a surface for the hole's periodic images. Each functional takes the same structure, which r²SCAN+rVV10 in our DFT code relaxed, mostly from a learned potential's proposal. Each element's binding energies are tied to one measured line, so the functionals' agreement on their size shows little, and it's their changes between members that test them. The runs have a frozen core, and on our test molecules r²SCAN's 2p shifts of Al, Si, P and S were on average 6 to 7% larger than all-electron PySCF's, by up to 0.6 eV, and some metals' were off by as large a share or more. A small shift whose initial- and final-state parts nearly cancel can be off by a larger one. A member with unlike atoms of an element gives the sort that its note names. Unless the quantity names an element, that atom can be of another element from one member to the next, as the one that binds comes first. Outside metals each face has its own zero, its vacuum level, so a change of binding energy between faces includes that of their potentials, and spectra wouldn't show it as it stands. Members can differ in their site and coverage, and their own records have the known errors."], "members": [{"member": "HfCl4", "note": "4f7/2 of Hf in HfCl4, bonded to 4 Cl, and to 2 O of the surface; its own record has a doubt; its sort is unchecked against measurements", "r²SCAN": 22.32, "HSE06": 22.35, "PBEsol": 21.91}, {"member": "HfI4", "note": "4f7/2 of Hf in HfI4, bonded to 4 I, and to 2 O of the surface; its sort is unchecked against measurements", "r²SCAN": 21.87, "HSE06": 21.91, "PBEsol": 21.52}, {"member": "Hf(NMe2)4", "note": "4f7/2 of Hf in Hf(NMe2)4, bonded to 4 N, and to 2 O of the surface; its sort is unchecked against measurements", "r²SCAN": 20.59, "HSE06": 20.56, "PBEsol": 20.29}, {"member": "HfCp(NMe2)3", "note": "4f7/2 of Hf in HfCp(NMe2)3, bonded to 3 N and 5 C, and to 2 O of the surface; its sort is unchecked against measurements", "r²SCAN": 21.17, "HSE06": 21.12, "PBEsol": 20.85}, {"member": "Hf(NEtMe)4", "note": "4f7/2 of Hf in Hf(NEtMe)4, bonded to 4 N, and to 2 O of the surface; its sort is unchecked against measurements", "r²SCAN": 20.66, "HSE06": 20.63, "PBEsol": 20.35}], "agreement": {"margin": 0.1, "all methods": {"on_each_member's_sign": {"agree": 5, "disagree": 0}, "on_each_pair's_order": {"agree": 9, "disagree": 0, "too_close_to_tell": 1}}, "HSE06 against r²SCAN": {"on_each_member's_sign": {"agree": 5, "disagree": 0}, "on_each_pair's_order": {"agree": 9, "disagree": 0, "too_close_to_tell": 1}, "mean_difference": -0.008, "mean_absolute_difference_as_percent_of_the_mean_size": 0.2, "mean_absolute_difference_in_changes_between_members_as_percent_of_their_mean_size": 5.1}, "PBEsol against r²SCAN": {"on_each_member's_sign": {"agree": 5, "disagree": 0}, "on_each_pair's_order": {"agree": 9, "disagree": 0, "too_close_to_tell": 1}, "mean_difference": -0.338, "mean_absolute_difference_as_percent_of_the_mean_size": 1.6, "mean_absolute_difference_in_changes_between_members_as_percent_of_their_mean_size": 5.6}}}, {"quantity": "shift of the named atom's line from the free molecule's, in eV", "methods_and_checks": ["Plane-wave PAW DFT in VASP 6.6.1, as the difference of total energies with and without a core hole, corrected on a surface for the hole's periodic images. Each functional takes the same structure, which r²SCAN+rVV10 in our DFT code relaxed, mostly from a learned potential's proposal. Each element's binding energies are tied to one measured line, so the functionals' agreement on their size shows little, and it's their changes between members that test them. The runs have a frozen core, and on our test molecules r²SCAN's 2p shifts of Al, Si, P and S were on average 6 to 7% larger than all-electron PySCF's, by up to 0.6 eV, and some metals' were off by as large a share or more. A small shift whose initial- and final-state parts nearly cancel can be off by a larger one. A member with unlike atoms of an element gives the sort that its note names. Unless the quantity names an element, that atom can be of another element from one member to the next, as the one that binds comes first. Outside metals each face has its own zero, its vacuum level, so a change of binding energy between faces includes that of their potentials, and spectra wouldn't show it as it stands. Members can differ in their site and coverage, and their own records have the known errors."], "members": [{"member": "HfCl4", "note": "4f7/2 of Hf in HfCl4, bonded to 4 Cl, and to 2 O of the surface; counted from free HfCl4's Hf bonded to 4 Cl; its own record has a doubt; its sort is unchecked against measurements", "r²SCAN": -1.95, "HSE06": -1.92, "PBEsol": -1.98}, {"member": "HfI4", "note": "4f7/2 of Hf in HfI4, bonded to 4 I, and to 2 O of the surface; counted from free HfI4's Hf bonded to 4 I; its sort is unchecked against measurements", "r²SCAN": -1.42, "HSE06": -1.42, "PBEsol": -1.44}, {"member": "Hf(NMe2)4", "note": "4f7/2 of Hf in Hf(NMe2)4, bonded to 4 N, and to 2 O of the surface; counted from free Hf(NMe2)4's Hf bonded to 4 N; its sort is unchecked against measurements", "r²SCAN": 0.39, "HSE06": 0.37, "PBEsol": 0.37}, {"member": "HfCp(NMe2)3", "note": "4f7/2 of Hf in HfCp(NMe2)3, bonded to 3 N and 5 C, and to 2 O of the surface; counted from free HfCp(NMe2)3's Hf bonded to 3 N and 5 C; its sort is unchecked against measurements", "r²SCAN": 0.73, "HSE06": 0.73, "PBEsol": 0.68}, {"member": "Hf(NEtMe)4", "note": "4f7/2 of Hf in Hf(NEtMe)4, bonded to 4 N, and to 2 O of the surface; counted from free Hf(NEtMe)4's Hf bonded to 4 N; its sort is unchecked against measurements", "r²SCAN": 0.52, "HSE06": 0.5, "PBEsol": 0.49}], "agreement": {"margin": 0.1, "all methods": {"on_each_member's_sign": {"agree": 5, "disagree": 0}, "on_each_pair's_order": {"agree": 10, "disagree": 0}}, "HSE06 against r²SCAN": {"on_each_member's_sign": {"agree": 5, "disagree": 0}, "on_each_pair's_order": {"agree": 10, "disagree": 0}, "mean_difference": -0.002, "mean_absolute_difference_as_percent_of_the_mean_size": 1.4, "mean_absolute_difference_in_changes_between_members_as_percent_of_their_mean_size": 1.6}, "PBEsol against r²SCAN": {"on_each_member's_sign": {"agree": 5, "disagree": 0}, "on_each_pair's_order": {"agree": 10, "disagree": 0}, "mean_difference": -0.03, "mean_absolute_difference_as_percent_of_the_mean_size": 3.0, "mean_absolute_difference_in_changes_between_members_as_percent_of_their_mean_size": 1.0}}}, {"quantity": "shift from the substrate's own line, of a surface atom that the species has changed, in eV", "methods_and_checks": ["Plane-wave PAW DFT in VASP 6.6.1, as the difference of total energies with and without a core hole, corrected on a surface for the hole's periodic images. Each functional takes the same structure, which r²SCAN+rVV10 in our DFT code relaxed, mostly from a learned potential's proposal. Each element's binding energies are tied to one measured line, so the functionals' agreement on their size shows little, and it's their changes between members that test them. The runs have a frozen core, and on our test molecules r²SCAN's 2p shifts of Al, Si, P and S were on average 6 to 7% larger than all-electron PySCF's, by up to 0.6 eV, and some metals' were off by as large a share or more. A small shift whose initial- and final-state parts nearly cancel can be off by a larger one. A member with unlike atoms of an element gives the sort that its note names. Unless the quantity names an element, that atom can be of another element from one member to the next, as the one that binds comes first. Outside metals each face has its own zero, its vacuum level, so a change of binding energy between faces includes that of their potentials, and spectra wouldn't show it as it stands. Members can differ in their site and coverage, and their own records have the known errors."], "members": [{"member": "HfCl4", "note": "4f7/2 of surface Hf bonded to 6 O, and to Cl of the species; its own record has a doubt; its sort is unchecked against measurements", "r²SCAN": 0.04, "HSE06": 0.05, "PBEsol": 0.01}, {"member": "HfI4", "note": "4f7/2 of surface Hf bonded to 6 O, and to I of the species; its sort is unchecked against measurements", "r²SCAN": -0.16, "HSE06": -0.14, "PBEsol": -0.17}, {"member": "Hf(NMe2)4", "note": "4f7/2 of surface Hf bonded to 6 O, and to N of the species; its sort is unchecked against measurements", "r²SCAN": -0.23, "HSE06": -0.22, "PBEsol": -0.23}, {"member": "HfCp(NMe2)3", "note": "4f7/2 of surface Hf bonded to 6 O, and to N of the species; its sort is unchecked against measurements", "r²SCAN": -0.23, "HSE06": -0.24, "PBEsol": -0.23}, {"member": "Hf(NEtMe)4", "note": "4f7/2 of surface Hf bonded to 6 O, and to N of the species; its sort is unchecked against measurements", "r²SCAN": -0.24, "HSE06": -0.24, "PBEsol": -0.24}], "agreement": {"margin": 0.1, "all methods": {"on_each_member's_sign": {"agree": 4, "disagree": 0, "too_close_to_tell": 1}, "on_each_pair's_order": {"agree": 4, "disagree": 0, "too_close_to_tell": 6}}, "HSE06 against r²SCAN": {"on_each_member's_sign": {"agree": 4, "disagree": 0, "too_close_to_tell": 1}, "on_each_pair's_order": {"agree": 4, "disagree": 0, "too_close_to_tell": 6}, "mean_difference": 0.006, "mean_absolute_difference_as_percent_of_the_mean_size": 5.6, "mean_absolute_difference_in_changes_between_members_as_percent_of_their_mean_size": 11.1}, "PBEsol against r²SCAN": {"on_each_member's_sign": {"agree": 4, "disagree": 0, "too_close_to_tell": 1}, "on_each_pair's_order": {"agree": 4, "disagree": 0, "too_close_to_tell": 6}, "mean_difference": -0.008, "mean_absolute_difference_as_percent_of_the_mean_size": 4.4, "mean_absolute_difference_in_changes_between_members_as_percent_of_their_mean_size": 11.1}}}, {"quantity": "N 1s binding energy from the clean face's vacuum level, in eV", "methods_and_checks": ["Plane-wave PAW DFT in VASP 6.6.1, as the difference of total energies with and without a core hole, corrected on a surface for the hole's periodic images. Each functional takes the same structure, which r²SCAN+rVV10 in our DFT code relaxed, mostly from a learned potential's proposal. Each element's binding energies are tied to one measured line, so the functionals' agreement on their size shows little, and it's their changes between members that test them. The runs have a frozen core, and on our test molecules r²SCAN's 2p shifts of Al, Si, P and S were on average 6 to 7% larger than all-electron PySCF's, by up to 0.6 eV, and some metals' were off by as large a share or more. A small shift whose initial- and final-state parts nearly cancel can be off by a larger one. A member with unlike atoms of an element gives the sort that its note names. Unless the quantity names an element, that atom can be of another element from one member to the next, as the one that binds comes first. Outside metals each face has its own zero, its vacuum level, so a change of binding energy between faces includes that of their potentials, and spectra wouldn't show it as it stands. Members can differ in their site and coverage, and their own records have the known errors."], "members": [{"member": "Hf(NMe2)4", "note": "1s of N in Hf(NMe2)4, bonded to 2 C and Hf, and to Hf of the surface; its sort is unchecked against measurements", "r²SCAN": 402.83, "HSE06": 402.9, "PBEsol": 403.01}, {"member": "HfCp(NMe2)3", "note": "1s of N in HfCp(NMe2)3, bonded to 2 C and Hf, and to Hf of the surface; the mean of 1 at 402.93 and 1 at 403.27 in r²SCAN; its sort is unchecked against measurements", "r²SCAN": 403.1, "HSE06": 403.17, "PBEsol": 403.26}, {"member": "Hf(NEtMe)4", "note": "1s of N in Hf(NEtMe)4, bonded to 2 C and Hf, and to Hf of the surface; its sort is unchecked against measurements", "r²SCAN": 402.71, "HSE06": 402.78, "PBEsol": 402.89}], "agreement": {"margin": 0.1, "all methods": {"on_each_member's_sign": {"agree": 3, "disagree": 0}, "on_each_pair's_order": {"agree": 3, "disagree": 0}}, "HSE06 against r²SCAN": {"on_each_member's_sign": {"agree": 3, "disagree": 0}, "on_each_pair's_order": {"agree": 3, "disagree": 0}, "mean_difference": 0.07, "mean_absolute_difference_as_percent_of_the_mean_size": 0.0, "mean_absolute_difference_in_changes_between_members_as_percent_of_their_mean_size": 0.0}, "PBEsol against r²SCAN": {"on_each_member's_sign": {"agree": 3, "disagree": 0}, "on_each_pair's_order": {"agree": 3, "disagree": 0}, "mean_difference": 0.173, "mean_absolute_difference_as_percent_of_the_mean_size": 0.0, "mean_absolute_difference_in_changes_between_members_as_percent_of_their_mean_size": 5.1}}}, {"quantity": "C 1s binding energy from the clean face's vacuum level, in eV", "methods_and_checks": ["Plane-wave PAW DFT in VASP 6.6.1, as the difference of total energies with and without a core hole, corrected on a surface for the hole's periodic images. Each functional takes the same structure, which r²SCAN+rVV10 in our DFT code relaxed, mostly from a learned potential's proposal. Each element's binding energies are tied to one measured line, so the functionals' agreement on their size shows little, and it's their changes between members that test them. The runs have a frozen core, and on our test molecules r²SCAN's 2p shifts of Al, Si, P and S were on average 6 to 7% larger than all-electron PySCF's, by up to 0.6 eV, and some metals' were off by as large a share or more. A small shift whose initial- and final-state parts nearly cancel can be off by a larger one. A member with unlike atoms of an element gives the sort that its note names. Unless the quantity names an element, that atom can be of another element from one member to the next, as the one that binds comes first. Outside metals each face has its own zero, its vacuum level, so a change of binding energy between faces includes that of their potentials, and spectra wouldn't show it as it stands. Members can differ in their site and coverage, and their own records have the known errors."], "members": [{"member": "Hf(NMe2)4", "note": "1s of C in Hf(NMe2)4, bonded to 3 H and N; the mean of 7 at 290.46 and 1 at 290.84 in r²SCAN; its sort is unchecked against measurements", "r²SCAN": 290.51, "HSE06": 290.51, "PBEsol": 290.51}, {"member": "HfCp(NMe2)3", "note": "1s of C in HfCp(NMe2)3, bonded to 3 H and N, and to Hf of the surface; its sort is unchecked against measurements", "r²SCAN": 290.95, "HSE06": 291.01, "PBEsol": 290.87}, {"member": "Hf(NEtMe)4", "note": "1s of C in Hf(NEtMe)4, bonded to 2 H, N and C, and to Hf of the surface; its sort is unchecked against measurements", "r²SCAN": 290.89, "HSE06": 290.96, "PBEsol": 290.85}], "agreement": {"margin": 0.1, "all methods": {"on_each_member's_sign": {"agree": 3, "disagree": 0}, "on_each_pair's_order": {"agree": 2, "disagree": 0, "too_close_to_tell": 1}}, "HSE06 against r²SCAN": {"on_each_member's_sign": {"agree": 3, "disagree": 0}, "on_each_pair's_order": {"agree": 2, "disagree": 0, "too_close_to_tell": 1}, "mean_difference": 0.0433, "mean_absolute_difference_as_percent_of_the_mean_size": 0.0, "mean_absolute_difference_in_changes_between_members_as_percent_of_their_mean_size": 15.9}, "PBEsol against r²SCAN": {"on_each_member's_sign": {"agree": 3, "disagree": 0}, "on_each_pair's_order": {"agree": 2, "disagree": 0, "too_close_to_tell": 1}, "mean_difference": -0.04, "mean_absolute_difference_as_percent_of_the_mean_size": 0.0, "mean_absolute_difference_in_changes_between_members_as_percent_of_their_mean_size": 18.2}}}]}